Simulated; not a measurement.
{"formula": "GdPdSn", "space_group": "Pnma", "property": "plasma frequency and Fermi velocity", "method": {"name": "r²SCAN", "program": "The DFT code and BoltzTraP2 26.3.1", "known_error": "In our tests on 28 metals, its plasma frequencies missed the measured ones by 13% in the median and were mostly too high, most of all in the magnets Fe and FeSn, at 1.7 and 2.6 times the measured."}, "notes": ["BoltzTraP2 interpolated the bands from 2160 irreducible k-points. The sums over the Fermi surface are at 300 K, without spin–orbit coupling. The plasma frequency is Drude's, unscreened. All electrons are taken to have one mean free path λ, which isn't calculated. Correlations that make electrons heavier are left out.", "These are the figures of the magnetic order that is given, and can change much with that order.", "The remaining notes are on the crystal's structure and ground state.", "r²SCAN can choose the wrong magnetic order in a metal."], "caution": "The crystal's structure or ground state is in some doubt; see the notes after the results.", "structure": {"cell": {"a": 7.31, "b": 4.646, "c": 7.942}, "sites": [["Gd", "4c", -0.0109, 0.25, 0.2048], ["Pd", "4c", 0.2022, 0.25, 0.5838], ["Sn", "4c", 0.308, 0.25, 0.912]], "relaxed_in": "r²SCAN", "starting_structure": "a measured one from the Crystallography Open Database"}, "values": {"plasma_frequency_eV": 2.72, "rms_fermi_velocity_1e5_m_per_s": 3.59, "resistivity_times_mean_free_path_1e-16_ohm_m2": 26.0, "lowest_plasma_frequency_eV": 2.63, "highest_plasma_frequency_eV": 2.79, "resistivity_times_mean_free_path_along_best_axis_1e-16_ohm_m2": 23.0, "resistivity_times_mean_free_path_along_worst_axis_1e-16_ohm_m2": 30.0}, "ground_state": {"method": "r²SCAN", "program": "dft", "energy_above_hull_meV_per_atom": 0, "magnetic_order": "antiferromagnetic"}, "notes_on_the_results": {"notes": ["The plasma frequency is 2.79 eV along a, 2.74 along c and 2.63 along b, with a root mean square of 2.72. On their own k-mesh, these sums have 0.50 states per eV and atom at the Fermi level.", "The resistivity times λ is 23.0 × 10⁻¹⁶ Ω m² along a, 25.7 along b and 30.0 along c, with a harmonic mean of 26.0.", "The remaining notes are on the crystal's structure and ground state.", "Learned potentials relaxed some other structures of this formula and put them higher, and DFT didn't calculate them, so one may still be lower."]}, "run_times": {"this_property": ["r²SCAN single point with band energies, 17 runs (24 atoms, 160 k-points, spin-polarised): from 88 s (bands at 48 k-points) to 5.3 min (bands at 273 k-points) on 16 vCPUs (AMD EPYC), summing to 63 min.", "BoltzTraP2, band interpolation and Boltzmann transport, 5 runs (24 atoms): from 4 s (22 bands, 48 irreducible k-points) to 31 s (24 bands, 2,160 irreducible k-points) on 4 vCPUs (AMD EPYC), summing to 53 s.", "Together these used 17 vCPU-hours."]}}